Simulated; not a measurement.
{"formula": "Ba2HfO2S2", "space_group": "I4/mmm", "property": "lattice thermal conductivity", "of": {"temperature_K": 300}, "method": {"name": "the phonons' Boltzmann equation with three-phonon, four-phonon and isotope scattering, and wave-like tunnelling between branches, on forces from r²SCAN", "program": "The DFT code, phono3py 4.13 and FourPhonon 1.3, with our own scripts for the force constants", "known_error": "In our test of r²SCAN near 300 K on 44 crystals that are bonded in three dimensions, it lay typically 13% above single crystals' measured values and 50% above polycrystals', and one in ten was off by a factor of 2."}, "notes": ["The crystal is taken as perfectly ordered, and any mixing of its elements on one kind of site, as in a solid solution, would usually lower the conductivity, and greatly if their masses differ widely.", "The conductivity is a mean over directions, for the perfect lattice as it is at 0 K, whether or not that survives to this temperature.", "The force constants were fitted to the forces in 98 randomly displaced supercells, with Born charges found by perturbation theory with r²SCAN.", "The strongest bonds set the cubic forces' share, which says little of a loosely held atom.", "The carriers' medians are weighted by the heat that each mode carries, and that of the free path needn't be the product of the other two. These medians follow whichever modes still carry the heat, so more scattering can raise them.", "The carriers' speed along a direction is only its part that way, and the figures that name no direction are of the mean.", "Branches are counted from the lowest at each wavevector.", "The phonons' mesh has 1,350 wavevectors, and a listed mode's share of the heat is that of all its equivalent wavevectors together. The modes nearest Γ also stand for the longer waves that the mesh misses, so their shares, and those of the lowest frequencies, depend on the mesh. The four-phonon rates are sampled at random, so the lifetime and share of a mode that is scattered mostly that way can be far off.", "Tunnelling between branches is in the conductivity, and is left out of the shares of the heat and of the medians.", "Wavevectors q are in the reciprocal axes of the conventional cell.", "The values leave out spin–orbit coupling.", "The remaining notes are on the crystal's structure and ground state.", "The gap in r²SCAN is typically 20 to 30% too narrow, by our tests.", "With spin–orbit coupling a gap in r²SCAN is usually too narrow, so it needn't be nearer the real one than the gap without."], "values": {"conductivity_W_per_m_K": 3.1, "conductivity_by_axis_W_per_m_K": {"a": 4.1, "b": 4.1, "c": 1.2}, "isotopically_pure_conductivity_W_per_m_K": 3.1, "conductivity_in_100_nm_grains_W_per_m_K": 2.5, "conductivity_by_axis_within_one_100_nm_grain_W_per_m_K": {"a": 3.3, "b": 3.3, "c": 0.89}, "frequency_below_which_heat_is_carried_in_100_nm_grains_cm-1": {"50%": 91, "90%": 305}, "percent_of_heat_by_the_lowest_three_branches_in_100_nm_grains": 42, "lattice_thermal_diffusivity_mm2_per_s": 1.7, "isochoric_heat_capacity_MJ_per_m3_K": 1.78, "heat_carriers": {"median_free_path_nm": 8.0, "median_speed_km_per_s": 2.2, "median_lifetime_ps": 4.4, "percent_of_heat_capacity_that_carries_half_the_heat": 4.9}, "heat_carriers_along_the_best_direction": {"median_speed_km_per_s": 1.8, "median_lifetime_ps": 4.0, "percent_of_heat_capacity_that_carries_half_the_heat": 3.6}, "heat_carriers_along_the_worst_direction": {"median_speed_km_per_s": 1.7, "median_lifetime_ps": 9.1, "percent_of_heat_capacity_that_carries_half_the_heat": 0.23}, "frequency_below_which_heat_is_carried_cm-1": {"50%": 78, "90%": 271}, "percent_of_heat_by_frequency_cm-1": {"0 to 50": 35, "50 to 100": 31, "100 to 150": 14, "150 to 200": 3, "200 to 250": 5, "250 to 300": 4, "300 to 350": 3, "350 to 400": 4, "over 400": 2}, "percent_of_heat_by_branch": {"1": 26, "2": 13, "3": 14, "4": 6, "5": 6, "6": 5, "7 to 21": 31}, "modes_that_carry_the_most_heat": [{"branch": 1, "at": "q = (1/15, 0, 0)", "equivalent_wavevectors": 4, "frequency_cm-1": 11, "speed_km_per_s": 2.3, "lifetime_ps": 290, "percent_of_heat": 6.8}, {"branch": 1, "at": "q = (1/15, 0, 1/3)", "equivalent_wavevectors": 8, "frequency_cm-1": 25, "speed_km_per_s": 2.9, "lifetime_ps": 28, "percent_of_heat": 2.4}, {"branch": 3, "at": "q = (1/15, 0, 1/3)", "equivalent_wavevectors": 8, "frequency_cm-1": 36, "speed_km_per_s": 4.0, "lifetime_ps": 9.2, "percent_of_heat": 1.6}, {"branch": 3, "at": "q = (1/15, 1/15, 1/3)", "equivalent_wavevectors": 8, "frequency_cm-1": 48, "speed_km_per_s": 5.2, "lifetime_ps": 6.1, "percent_of_heat": 1.5}, {"branch": 1, "at": "q = (1/15, 1/15, 0)", "equivalent_wavevectors": 4, "frequency_cm-1": 16, "speed_km_per_s": 2.4, "lifetime_ps": 64, "percent_of_heat": 1.4}, {"branch": 1, "at": "q = (2/15, 0, 0)", "equivalent_wavevectors": 4, "frequency_cm-1": 24, "speed_km_per_s": 2.4, "lifetime_ps": 68, "percent_of_heat": 1.4}, {"branch": 3, "at": "q = (1/15, 0, 0)", "equivalent_wavevectors": 4, "frequency_cm-1": 27, "speed_km_per_s": 5.2, "lifetime_ps": 10, "percent_of_heat": 1.4}, {"branch": 3, "at": "q = (0, 0, 1/3)", "equivalent_wavevectors": 2, "frequency_cm-1": 29, "speed_km_per_s": 4.0, "lifetime_ps": 19, "percent_of_heat": 1.1}], "heat_capacity_weighted_anharmonic_linewidth_percent_of_frequency": 3.2, "cubic_forces_at_classical_thermal_displacements_percent_of_harmonic": 15, "four_phonon_percent_of_heat_carrying_phonons_scattering": 24, "tunnelling_percent_of_conductivity": 7}, "structure": {"cell": {"a": 4.314, "c": 15.804}, "sites": [["Ba", "4e", 0, 0, 0.3682], ["Hf", "2a", 0, 0, 0], ["O", "4c", 0, 0.5, 0], ["S", "4e", 0, 0, 0.1627]], "relaxed_in": "r²SCAN", "starting_structure": "a calculated one from the Alexandria database"}, "ground_state": {"method": "r²SCAN", "program": "dft", "energy_above_hull_meV_per_atom": 87, "magnetic_order": "none"}, "notes_on_the_results": {"notes": ["The conductivity would be 43% higher without four-phonon scattering, and 5% lower in the relaxation-time approximation.", "Our own correction for the longest sound waves, which phono3py's mesh samples poorly, gives 8% of the conductivity.", "The grains' walls are taken to scatter every phonon. The conductivity in grains includes 0.22 W/(m K) of tunnelling, which was calculated again with the walls' scattering added to the modes' widths. The values by axis within one grain include tunnelling.", "Tunnelling isn't calculated again for the mean values without four-phonon scattering and with one isotope of each element, but is held at 0.21 W/(m K).", "By the fitted force constants, the lowest optical mode at Γ is 63 cm⁻¹, moving the atoms mostly perpendicular to c, with 64% of its kinetic energy on Hf, 15% on Ba, 12% on O and 10% on S; and the lowest mode of the waves that double the cell, at the zone-boundary point q = (0, 0, 1), is 32 cm⁻¹, moving the atoms mostly perpendicular to c, with 50% of its kinetic energy on Hf and 38% on Ba. Under 40 cm⁻¹ the fit can be off by tens of cm⁻¹, and can hide a weak instability. A mode can be low because its atoms are heavy, so these shares needn't show which atom is held most loosely.", "A separate calculation of its harmonic spectrum, by frozen waves, found no imaginary mode at its own wavevectors."]}, "run_times": {"this_property": ["Drawing of randomly displaced supercells: 1 s on 4 vCPUs (AMD EPYC).", "r²SCAN single point, 102 runs: from 9 s (21 atoms, 2×2×2 k-mesh) to 63 s (35 atoms, 2×2×2 k-mesh) on 4 vCPUs (Intel Xeon), summing to 40 min.", "r²SCAN DFPT permittivity and Born charges with their ground state (7 atoms, 100 k-points, further k-points of its own for the field's response): 26 s on 4 vCPUs (Intel Xeon).", "phono3py and FourPhonon, phonon Boltzmann transport with three-phonon scattering and randomly sampled four-phonon processes, after a fit of force constants to given forces (7 atoms, 1,350 three-phonon q-points): 2.2 min on 16 vCPUs (Intel Xeon).", "Together these used 3.3 vCPU-hours."]}}